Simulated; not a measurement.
{"formula": "Ba2YCu3O6", "space_group": "P4/mmm", "property": "surface energy and band edges", "of": {"face": "(1 0 1)", "termination": "CuO, with Ba at 0.24 Å beneath it as cut"}, "method": {"name": "r²SCAN on a slab, with HSE06 for the band edges that are marked so", "program": "dft", "known_error": "Magnets with a gap are untested, and on ten faces of other crystals ionisation energies were on average 0.8 eV too low in r²SCAN and 0.4 eV off in HSE06, and up to 1.7 and 1.1 too low."}, "notes": ["The slab was started in the crystal's magnetic order, and no other was tried at the face.", "The moments are sizes, for each element's outermost atoms, however deep those lie. Each is within a sphere whose radius is about 0.4 of its atom's shortest bond, so a change in that bond at the face changes the value by that alone.", "The cut breaks 12.5 Ba–O (2.77 to 2.93 Å), 4.2 Cu–O (1.93 Å) and 4.2 Y–O (2.40 Å) bonds per nm², for the two new faces together.", "The slab's atoms weren't shaken in DFT, so any distortion that orders the orbitals at the face may have been missed. In our tests with a U on six faces whose ions have a choice of orbitals, shaking lowered two surface energies, by 12 and 23%.", "The slab is bare and stoichiometric. A learned potential (PET-OMat) chose its cut and starting positions, from which r²SCAN relaxed it, with its middle held. A reconstruction may have been missed.", "The remaining notes are on the crystal's structure and ground state.", "r²SCAN can choose the wrong magnetic order, or give one to a crystal that really has none."], "caution": "The crystal's structure or ground state is in some doubt; see the notes after the results.", "values": {"surface_energy_J_per_m2": 1.06, "ionisation_energy_eV": 3.66, "electron_affinity_eV": 3.51, "ionisation_energy_hse06_eV": 4.56, "electron_affinity_hse06_eV": 2.17, "gap_at_face_eV": 0.15, "tensile_surface_stress_averaged_over_directions_N_per_m": 1.6, "outer_atoms_move_out_from_slab_middle_A": {"Cu": -0.14, "O": -0.12}, "moment_within_spheres_of_topmost_atoms_μB": {"Cu": 0.5}, "their_moment_within_spheres_in_the_crystal_μB": {"Cu": 0.5}}, "structure": {"cell": {"a": 3.846, "c": 11.898}, "sites": [["Ba", "2g", 0, 0, 0.3061], ["Y", "1a", 0, 0, 0], ["Cu", "1d", 0.5, 0.5, 0.5], ["Cu", "2h", 0.5, 0.5, 0.1352], ["O", "2h", 0.5, 0.5, 0.3489], ["O", "4i", 0, 0.5, 0.1205]], "relaxed_in": "r²SCAN", "starting_structure": "a calculated one from the Materials Project", "slab": {"atoms": 120, "thickness_A": 18.3, "surface_cell": {"a": 7.69, "b": 13.08, "gamma": 72.9}}}, "ground_state": {"method": "r²SCAN", "program": "dft", "energy_above_hull_meV_per_atom": 0, "magnetic_order": "antiferromagnetic"}, "notes_on_the_results": {"notes": ["The remaining notes are on the crystal's structure and ground state.", "Without a U, the gap in r²SCAN of a compound with moments on an open d shell can be several times too narrow."]}, "run_times": {"this_property": ["The learned potential PET-OMat, first guess at the structure, which DFT may not use (24 atoms): 11 s on 4 vCPUs (AMD EPYC).", "The learned potential PET-OMat, screening and relaxations of candidate slabs, 5 runs: from 84 s (at most 96 atoms, 1 face) to 7.6 min (at most 193 atoms, 4 faces) on 16 vCPUs, summing to 18 min.", "r²SCAN relaxation in a fixed cell, 8 runs (spin-polarised, cell with vacuum): from 2.6 min (96 atoms, 6 k-points, 6 steps) to 19 min (144 atoms, 15 k-points, 5 steps) on 16 vCPUs, summing to 87 min.", "r²SCAN single point, 17 runs (spin-polarised): from 18 s (24 atoms, 108 k-points) to 13 min (96 atoms, 32 k-points, cell with vacuum) on 16 vCPUs, summing to 65 min.", "r²SCAN single point, 2 runs (144 atoms, 32 k-points, spin-polarised, cell with vacuum): 17 to 18 min each on 32 vCPUs (Intel Xeon).", "r²SCAN single point with band energies, 2 runs (bands at 15 k-points, spin-polarised, cell with vacuum): 4.0 min (120 atoms, 16 k-points) and 44 min (144 atoms, 32 k-points) on 16 vCPUs.", "r²SCAN single point with band energies, 2 runs (24 atoms, bands at 1 k-point, spin-polarised): 27 s (18 k-points) and 70 s (64 k-points) on 4 vCPUs (Intel Xeon).", "HSE06 single point, 2 runs (spin-polarised): 21 s (24 atoms, 18 k-points) and 14 min (72 atoms, 9 k-points, cell with vacuum) on 16 vCPUs (AMD EPYC).", "HSE06 single point (96 atoms, 9 k-points, spin-polarised, cell with vacuum): 27 min on 32 vCPUs (Intel Xeon).", "HSE06 single point, with its SCF unconverged (96 atoms, 6 k-points, spin-polarised, cell with vacuum): 55 min on 32 vCPUs (Intel Xeon).", "HSE06 single point, out of memory (96 atoms, 6 k-points, spin-polarised, cell with vacuum): 95 s on 16 vCPUs (Intel Xeon).", "Together these used 125 vCPU-hours.", "These runs were for 4 cuts of its faces together."]}}